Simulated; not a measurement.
{"formula": "ZrTe3", "space_group": "P2_1/m", "property": "Bader charges", "method": {"name": "r²SCAN+rVV10, with Bader's analysis of the density", "program": "our DFT code", "known_error": "In our tests on over 100 crystals, our DFT code's and VASP's mean charges of an element differed by 0.01 e in the median, and by about 0.3 e at most, in perchlorates, where our DFT code's match a calculation with all the electrons."}, "notes": ["Sites are numbered by element in the order of the structure's list, and are given only where an element's atoms differ by 0.05 e or more.", "A Bader charge is not an oxidation state: in a salt it's usually smaller, and in an alloy it also counts how the atoms share the space.", "Our own script averages the atoms' charges, and gives any maximum of the density on a bond between two like atoms of a non-metal or metalloid to those atoms.", "Electrons between the atoms, as in an electride, count as an atom's unless the density has a maximum there.", "The values leave out spin–orbit coupling."], "structure": {"cell": {"a": 5.902, "b": 3.943, "c": 10.242, "beta": 97.89}, "sites": [["Zr", "2e", 0.2103, 0.25, 0.3332], ["Te", "2e", 0.0707, 0.25, 0.83], ["Te", "2e", 0.5941, 0.25, 0.8365], ["Te", "2e", 0.7364, 0.25, 0.4466]], "relaxed_in": "r²SCAN+rVV10", "starting_structure": "a measured one from the Crystallography Open Database"}, "values": {"mean_charges_e": {"Zr": 1.71, "Te": -0.57}, "charges_of_unlike_sites_e": {"Te1": -0.44, "Te2": -0.44, "Te3": -0.83}, "mean_basin_volumes_Å3": {"Zr": 14.9, "Te": 34.4}}, "ground_state": {"method": "r²SCAN+rVV10", "program": "our DFT code", "energy_above_hull_meV_per_atom": 0, "magnetic_order": "none"}, "run_times": {"this_property": ["Our DFT code, r²SCAN+rVV10 single point with Bader charges (8 atoms, 392 k-points): 23 s on 16 vCPUs (AMD EPYC)."]}}